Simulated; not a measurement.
{"formula": "C8H8N8S2Zn", "space_group": "P-1", "property": "band gap", "method": {"name": "HSE06, without phonons or spin–orbit coupling, but for the values that name the coupling", "program": "dft", "known_error": "In our tests on crystals of molecules or rare-gas atoms, HSE06's gap was 2 to 4.6 eV narrower than our G₀W₀'s and 3.8 narrower than one measured band gap, though 0.3 above one edge of absorption."}, "notes": ["HSE06's band edges were sought on its k-mesh, at points where the ground state's bands lie at or near their edges, and where its own levels pointed to a narrower gap. So a place that symmetry doesn't fix is usually taken from those bands, and is only rough.", "Coordinates of k are in the reciprocal axes of the conventional cell."], "caution": "The crystal's structure or ground state is in some doubt; see the notes after the results.", "structure": {"cell": {"a": 8.614, "b": 8.776, "c": 8.887, "alpha": 83.86, "beta": 71.33, "gamma": 92.27}, "sites": [["Zn", "2i", 0.1451, 0.2445, 0.0775], ["C", "2i", 0.0295, 0.521, 0.2362], ["C", "2i", 0.1628, 0.9649, 0.3033], ["C", "2i", 0.1939, 0.831, 0.9418], ["C", "2i", 0.2119, 0.7806, 0.517], ["C", "2i", 0.2674, 0.1675, 0.3568], ["C", "2i", 0.3997, 0.2084, 0.7564], ["C", "2i", 0.4276, 0.4237, 0.8374], ["C", "2i", 0.3817, 0.7358, 0.5122], ["N", "2i", 0.06, 0.8364, 0.9343], ["N", "2i", 0.1218, 0.4443, 0.1543], ["N", "2i", 0.1922, 0.1155, 0.2567], ["N", "2i", 0.2179, 0.9297, 0.4257], ["N", "2i", 0.2851, 0.058, 0.4619], ["N", "2i", 0.3395, 0.2846, 0.8813], ["N", "2i", 0.4618, 0.5635, 0.3058], ["N", "2i", 0.5184, 0.2981, 0.6444], ["H", "2i", 0.1012, 0.8824, 0.2555], ["H", "2i", 0.1493, 0.6967, 0.4695], ["H", "2i", 0.1397, 0.787, 0.6415], ["H", "2i", 0.3074, 0.2869, 0.3508], ["H", "2i", 0.3599, 0.0941, 0.7434], ["H", "2i", 0.4054, 0.5159, 0.9113], ["H", "2i", 0.3682, 0.6325, 0.5963], ["H", "2i", 0.4487, 0.8277, 0.5448], ["S", "2i", 0.096, 0.3751, 0.6508], ["S", "2i", 0.3767, 0.8311, 0.9533]], "relaxed_in": "r²SCAN+rVV10", "starting_structure": "a measured one from the Crystallography Open Database"}, "values": {"band_gap_eV": 4.78, "gap_type": "direct", "valence_top_at": "near k = (0.49, 0.14, 0.07)", "conduction_bottom_at": "near k = (0.49, 0.14, 0.07)", "least_direct_gap_eV": 4.78, "band_gap_with_spin_orbit_eV": 4.78}, "ground_state": {"method": "r²SCAN+rVV10", "program": "dft", "energy_above_hull_meV_per_atom": 228, "band_gap_eV": 3.87, "magnetic_order": "none"}, "notes_on_the_results": {"notes": ["The valence bands are as high at the zone-boundary point k = (0.5, 0, 0), to within 0.01 eV.", "Spin–orbit coupling doesn't change the gap in r²SCAN on this structure, and so is taken not to change HSE06's.", "The remaining notes are on the crystal's structure and ground state.", "The crystal's relaxation moved far from the starting structure.", "Its volume ends 7% smaller and its cell's c ends 11% shorter than in the measured structure from which it began. The calculation leaves out thermal and zero-point expansion."]}, "run_times": {"this_property": ["HSE06 single point with band energies (54 atoms, 12 k-points, bands at 8 k-points): 40 s on 32 vCPUs (Intel Xeon).", "r²SCAN single point, 2 runs (54 atoms): 17 s (72 k-points) and 26 s (18 k-points) on 16 vCPUs.", "r²SCAN single point with band energies, 3 runs (54 atoms, 18 k-points): from 10 s (bands at 37 k-points) to 26 s (bands at 30 k-points) on 16 vCPUs, summing to 55 s.", "r²SCAN+SOC single point with band energies (54 atoms, 18 k-points, with a search for the band edges over many further k-points): 21 s on 16 vCPUs (AMD EPYC).", "Together these used 53 vCPU-minutes.", "Of these, the runs added for a study of the band edges with spin–orbit coupling (methods run: r²SCAN, r²SCAN+SOC) used 32 vCPU-minutes.", "A calculation may also rest on runs that weren't added for it."]}}